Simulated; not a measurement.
{"formula": "Ba2YInSe5", "space_group": "Cmc2_1", "property": "electronic permittivity and Born charges", "method": {"name": "HSE06 perturbation theory, with the ions held, on the structure from r²SCAN+rVV10", "program": "dft", "known_error": "In our tests of HSE06 on 19 crystals without moments, the electronic permittivity was typically 2% from the measured one, and at worst 35% too low."}, "notes": ["Those differ slightly, which adds to the error of any difference between the runs, and can by itself fail a check.", "The indices and the reflectance, at normal incidence, hold well below the gap and above the vibrations, and the polarisability is by Clausius and Mossotti's relation. A single permittivity is a mean over directions, and the single index and the reflectance follow from the mean electronic permittivity. The principal indices are listed lowest first, and the birefringence is their spread.", "Tensors have x along a and y in the plane of a and b, and a Born tensor is that of the atom at its site's listed position, with a row for each direction of the field. An element's sites are numbered in the structure's order.", "The structure's stability wasn't tested in HSE06.", "The remaining notes are on the crystal's structure and ground state.", "The gap in r²SCAN+rVV10 is typically 20 to 30% too narrow, by our tests."], "caution": "Some of these results are doubtful; see the notes after them.", "structure": {"cell": {"a": 4.27, "b": 18.811, "c": 13.322}, "sites": [["Ba", "4a", 0, 0.1172, 0], ["Ba", "4a", 0, 0.1325, 0.3679], ["Y", "4a", 0, 0.2107, 0.6639], ["In", "4a", 0, 0.4482, 0.2449], ["Se", "4a", 0, 0.05, 0.6314], ["Se", "4a", 0, 0.291, 0.0238], ["Se", "4a", 0, 0.3129, 0.3127], ["Se", "4a", 0, 0.3568, 0.6813], ["Se", "4a", 0, 0.4948, 0.9163]], "relaxed_in": "r²SCAN+rVV10", "starting_structure": "a measured one from the Crystallography Open Database"}, "values": {"electronic_permittivity": 5.9, "refractive_index": 2.43, "principal_refractive_indices": [2.391, 2.419, 2.474], "birefringence": 0.083, "reflectance_below_the_gap": 0.174, "electronic_polarisability_Å3_per_formula_unit": 39.6, "electronic_permittivity_tensor": [[6.12, 0, 0], [0, 5.72, 0], [0, 0, 5.85]], "born_charges_e": [{"site": "Ba1", "mean": 2.67, "tensor": [[2.47, 0, 0], [0, 2.66, 0.37], [0, 0.31, 2.88]]}, {"site": "Ba2", "mean": 2.78, "tensor": [[2.68, 0, 0], [0, 2.75, -0.38], [0, 0.02, 2.9]]}, {"site": "Y", "mean": 3.45, "tensor": [[4.27, 0, 0], [0, 3.45, -0.23], [0, -0.23, 2.63]]}, {"site": "In", "mean": 2.75, "tensor": [[3.01, 0, 0], [0, 2.82, 0.14], [0, 0.23, 2.42]]}, {"site": "Se1", "mean": -2.09, "tensor": [[-2.68, 0, 0], [0, -2.03, -0.07], [0, 0.09, -1.55]]}, {"site": "Se2", "mean": -2.56, "tensor": [[-3.23, 0, 0], [0, -1.83, 0.01], [0, 0.03, -2.6]]}, {"site": "Se3", "mean": -2.4, "tensor": [[-2.51, 0, 0], [0, -2.51, -0.01], [0, -0.09, -2.18]]}, {"site": "Se4", "mean": -2.5, "tensor": [[-2.14, 0, 0], [0, -2.92, -0.03], [0, -0.11, -2.43]]}, {"site": "Se5", "mean": -2.11, "tensor": [[-1.87, 0, 0], [0, -2.39, 0.06], [0, 0.05, -2.06]]}]}, "ground_state": {"method": "r²SCAN+rVV10", "program": "dft", "energy_above_hull_meV_per_atom": 0, "magnetic_order": "none"}, "notes_on_the_results": {"notes": ["The field's k-mesh was a little too coarse. So HSE06's response is corrected by two thirds of the change that r²SCAN shows from that mesh to a converged one, since HSE06's electronic permittivity changed by about that share in our tests. Uncorrected, the mean electronic permittivity is 5.72."]}, "run_times": {"this_property": ["HSE06 single point (18 atoms, 10 k-points): 37 s on 16 vCPUs (AMD EPYC).", "HSE06 DFPT permittivity and Born charges with their ground state (18 atoms, 10 k-points): 16 min on 32 vCPUs (AMD EPYC).", "r²SCAN DFPT permittivity and Born charges with their ground state (18 atoms, 10 k-points): 1.8 min on 16 vCPUs (AMD EPYC).", "r²SCAN DFPT permittivity and Born charges with their ground state (18 atoms, 40 k-points, further k-points of its own for the field's response): 90 s on 16 vCPUs (AMD EPYC).", "Together these used 9.6 vCPU-hours."]}}